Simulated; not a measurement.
{"formula": "Na2CaV4O12", "space_group": "P4/nbm", "property": "relaxed structure and formation energy", "method": {"name": "r²SCAN", "program": "dft", "known_error": "On oxides and halides in our tests, it missed measured formation enthalpies by 0.07 eV per atom and volumes by 1% on average. Its competing phases and elements may have used one too. Put on one zero, their energies agreed within 0.13 meV per atom in nine of ten, but about one magnetic run in fifty ended in another state."}, "notes": ["A learned potential took the relaxation's first steps, and DFT finished it. No distortion of lower symmetry was looked for, except any that an order of spins or orbitals brings, so the crystal may be unstable against one.", "The hull is built from a list of measured and predicted phases of these elements, in the same method. Most of those were relaxed by a learned potential and then loosely by DFT, which in a few left the potential's cell as it was.", "In our tests the cohesive energies of 22 transition metals missed by 0.4 eV per atom on average, and a compound carries its elements' errors in proportion.", "A label such as O1 counts that element's sites, in the structure's order.", "The formation energy is relative to bcc Na, fcc Ca, bcc V and O₂ molecules.", "Our list of phases has no other structure of this formula, so none was compared.", "In a chromate or an alkali metal's vanadate, the gap in r²SCAN can be too wide, as four were by 15 to 23% in our tests."], "values": {"formation_energy_eV_per_atom": -2.662, "energy_above_hull_meV_per_atom": 0, "cohesive_energy_eV_per_atom": 5.66, "band_gap_eV": 3.25, "gap_is_direct": true, "least_direct_gap_eV": 3.25, "density_g_per_cm3": 3.02, "volume_Å3_per_atom": 13.94, "magnetic_order": "none", "dimensions_of_bonding": 3, "is_polar": false, "nearest_neighbours_Å": {"V–O": 1.65, "Na–O": 2.37, "Ca–O": 2.44}, "neighbours": {"Na": "6 O (4 at 2.37 and 2 at 2.56 Å) [NaO₆ octahedron, angles 83 to 97°]", "Ca": "8 O at 2.44 Å [CaO₈ square antiprism]", "V": "4 O (2 at 1.65 and 2 at 1.80 Å) [VO₄ tetrahedron]", "O1": "2 V at 1.80 Å (130° apart) and 1 Na at 2.56 Å", "O2": "1 V at 1.65 Å, 1 Na at 2.37 Å and 1 Ca at 2.44 Å"}, "shortest_distances_of_other_pairs_Å": {"V–V": 3.26, "Na–V": 3.59, "Na–Ca": 3.66, "Ca–V": 3.79}, "lowest_mixture_of_other_formulas": [{"formula": "NaVO3", "space_group": "C2/c", "share_of_atoms": 0.526, "formation_energy_eV_per_atom": -2.502, "structure_is_from": "the Materials Project"}, {"formula": "CaV2O6", "space_group": "C2/m", "share_of_atoms": 0.474, "formation_energy_eV_per_atom": -2.817, "structure_is_from": "the Materials Project"}], "energy_above_that_mixture_meV_per_atom": -11}, "structure": {"origin_choice": 2, "cell": {"a": 10.351, "c": 4.943}, "sites": [["Na", "4e", 0, 0, 0], ["Ca", "2a", 0.25, 0.25, 0], ["V", "8l", 0.527, 0.25, 0.5], ["O", "8m", 0.1291, 0.8709, 0.3502], ["O", "16n", 0.0604, 0.1834, 0.2594]], "relaxed_in": "r²SCAN", "before_relaxation": {"source": "a calculated one from the Materials Project", "space_group": "P4/nbm", "origin_choice": 2, "cell": {"a": 10.551, "c": 5.06}, "sites": [["Na", "4e", 0, 0, 0], ["Ca", "2a", 0.25, 0.25, 0], ["V", "8l", 0.5267, 0.25, 0.5], ["O", "8m", 0.1283, 0.8717, 0.354], ["O", "16n", 0.0606, 0.1847, 0.2575]]}}, "measured": ["The measured optical gap is 2.92 eV, at an unstated temperature, on a polycrystal, taken here to be of the form with space group P4/nbm (Liu et al., Journal of Alloys and Compounds, 2021)."], "notes_on_the_results": {"notes": ["Through its 6 O, Na shares edges with 2 Ca, and corners with 8 V. Through its 8 O, Ca shares edges with 4 Na, and corners with 8 V. Through its 4 O, V shares corners with 4 Na, 2 Ca and 2 V (V–O–V 130°).", "The relaxed crystal is itself among the listed phases, one from the Materials Project, and the Materials Project or the COD lists a sample in its space group.", "No moments survive from a start with parallel spins.", "The band gap is direct, at Γ."]}, "run_times": {"relaxation_and_ground_state": ["The learned potential PET-OMat, first guess at the structure, which DFT may not use (38 atoms): 19 s on 4 vCPUs (AMD EPYC).", "r²SCAN single point (38 atoms, 24 k-points, spin-polarised): 38 s on 4 vCPUs (AMD EPYC).", "r²SCAN single point (38 atoms, 72 k-points): 11 s on 16 vCPUs (AMD EPYC).", "r²SCAN relaxation (38 atoms, 24 k-points, 6 steps): 17 s on 16 vCPUs (AMD EPYC).", "r²SCAN single point with band energies (38 atoms, 24 k-points, bands at 39 k-points): 21 s on 16 vCPUs (AMD EPYC).", "r²SCAN single point with band energies (38 atoms, 24 k-points, bands at 3 k-points): 21 s on 4 vCPUs (AMD EPYC).", "Together these used 18 vCPU-minutes."]}}